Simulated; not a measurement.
{"formula": "ZrRh3", "space_group": "Pm-3m", "property": "surface energy and work function", "of": {"face": "(1 1 0)", "terminations": ["ZrRh, with 2 Rh at 1.39 Å beneath it as cut", "2 Rh, with ZrRh at 1.39 Å beneath it as cut"]}, "method": {"name": "r²SCAN on a slab", "program": "dft", "known_error": "In our r²SCAN tests, work functions were 0.2 eV too low on average and up to 0.7 (37 faces of 16 crystals), and five elements' mean surface energies within 21% of measurement; compounds' are untested."}, "notes": ["The surface stress is rough: in our test on one face of a metal, it went from 0.8 to 1.9 N/m with the mesh and the thickness.", "The cut breaks 27.5 Rh–Rh (2.78 Å) and 27.5 Zr–Rh (2.78 Å) bonds per nm², for the two new faces together.", "The slab's two sides differ, so its energy and stress are their means, and any pair of numbers is in the order of the terminations.", "The slab is bare and stoichiometric. A learned potential (PET-OMat) chose its cut and starting positions, from which r²SCAN relaxed it, with its middle held. A reconstruction may have been missed, and no other thickness was tried."], "values": {"mean_surface_energy_J_per_m2": 2.44, "work_function_eV": [3.83, 4.37], "mean_tensile_surface_stress_averaged_over_directions_N_per_m": 1.8, "outer_atoms_move_out_from_slab_middle_A": [{"Zr": -0.17, "Rh": -0.1}, {"Rh": -0.14}]}, "structure": {"cell": {"a": 3.93}, "sites": [["Zr", "1a", 0, 0, 0], ["Rh", "3c", 0, 0.5, 0.5]], "relaxed_in": "r²SCAN", "starting_structure": "a measured one from the Crystallography Open Database", "slab": {"atoms": 24, "thickness_A": 16.7, "surface_cell": {"a": 3.93, "b": 5.56, "gamma": 90.0}}}, "ground_state": {"method": "r²SCAN", "program": "dft", "energy_above_hull_meV_per_atom": 0, "magnetic_order": "none"}, "notes_on_the_results": {"notes": ["Another cut of this face gives 2.45 J/m²."]}, "run_times": {"this_property": ["The learned potential PET-OMat, first guess at the structure, which DFT may not use (4 atoms): 8 s on 4 vCPUs (AMD EPYC).", "The learned potential PET-OMat, screening and relaxations of candidate slabs, 3 runs (at most 112 atoms): from 29 s (1 face) to 73 s (8 faces) on 16 vCPUs (AMD EPYC), summing to 2.4 min.", "r²SCAN relaxation in a fixed cell, 4 runs (cell with vacuum): from 15 s (28 atoms, 49 k-points, 4 steps) to 67 s (48 atoms, 35 k-points, 5 steps) on 16 vCPUs (AMD EPYC), summing to 2.1 min.", "r²SCAN single point, 3 runs (cell with vacuum): from 19 s (28 atoms, 100 k-points) to 71 s (48 atoms, 70 k-points) on 16 vCPUs (AMD EPYC), summing to 2.3 min.", "r²SCAN single point, 5 runs: from 13 s (4 atoms, 3,332 k-points) to 53 s (16 atoms, 196 k-points, cell with vacuum) on 4 vCPUs (AMD EPYC), summing to 2.8 min.", "Together these used 2.0 vCPU-hours.", "These runs were for 4 cuts of its faces together."]}}